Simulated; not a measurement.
{"formula": "TlBr", "space_group": "Pm-3m", "property": "sound speeds, the Debye temperature, and rough estimates of the thermal conductivity", "method": {"name": "Christoffel's equation for sound, starting from the crystal as relaxed in r²SCAN", "program": "VASP 6.6.1", "run_in": "r²SCAN", "by_quantity": ["Debye temperature, longitudinal speed of sound, transverse speed of sound: r²SCAN, from the elastic constants"], "in_general": "The elastic constants, from strained cells in the ground state's own method, give the speeds and the Debye temperature. Cahill's model gives the conductivity of a glass, and Slack's formula a rough one for the crystal, with no scattering calculated and the anharmonicity guessed from Poisson's ratio. In our test on 51 measured crystals, with r²SCAN's elastic constants, Slack's was typically off by a factor of 2.6, either way. The ground state's own program gives the stresses. Our own scripts fit the elastic constants to them, and apply the published formulas."}, "values": {"longitudinal_sound_speed_of_a_polycrystal_in_km/s": 2.28, "shear_sound_speed_of_a_polycrystal_in_km/s": 1.18, "Debye_mean_of_the_sound_speeds_in_km/s": 1.31, "highest_sound_speed_in_any_direction_in_km/s": 2.39, "lowest_sound_speed_in_any_direction_in_km/s": 1.08, "acoustic_impedance_of_a_polycrystal_in_MRayl": 16.8, "Debye_temperature_from_the_elastic_constants_in_K": 123, "least_lattice_thermal_conductivity_at_300_K_by_Cahill's_model_in_W/(m_K)": 0.25, "lattice_thermal_conductivity_at_300_K_by_Slack's_formula_in_W/(m_K)": 1.5}, "structure": {"cell": {"a": 3.996}, "sites": [["Tl", "1a", 0, 0, 0], ["Br", "1b", 0.5, 0.5, 0.5]], "relaxed_in": "r²SCAN", "starting_structure": "a measured one from the Crystallography Open Database"}, "notes_on_the_results": {"notes": ["Sound, from the elastic constants by VASP's r²SCAN: in a polycrystal 2.28 km/s lengthwise and 1.18 in shear, from a bulk modulus of 24.7 GPa, a shear modulus of 10.2 GPa and a density of 7.40 g/cm³. Its acoustic impedance is 16.8 MRayl.", "The three waves' speeds in km/s are 2.39, 1.08 and 1.08 along a. Over all directions they range from 1.08 to 2.39.", "Debye temperature: 123 K, from a mean speed of 1.31 km/s, which is over the single crystal's directions and weights the slowest waves most.", "Cahill's model gives 0.25 W/(m K) at 300 K for the conductivity that its lattice would have as a glass, which is roughly the least that it could have.", "Slack's formula gives 1.5 W/(m K) at 300 K, for 2 atoms in the primitive cell and a Grüneisen parameter of 1.89, which is only guessed from Poisson's ratio, 0.32. No scattering of phonons was calculated."]}, "run_times": {"this_calculation": ["The learned potential PET-OMat, finite-difference Hessian to precondition DFT's relaxation, 2 runs (2 atoms): 1 s each on 4 vCPUs (AMD EPYC).", "VASP, r²SCAN relaxation in a fixed cell for the elastic constants, 2 runs (2 atoms, 250 k-points, 1 step): 26 s each on 4 vCPUs (AMD EPYC).", "Together these used 3.6 vCPU-minutes."]}}